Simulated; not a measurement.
{"material": "amorphous La₆₁Si₂₂Al₁₁Zr₆ oxide", "family": "amorphous high-κ oxides", "design": {"base": "La", "second": "Si", "second_percent": 22, "third": "Al", "third_percent": 11, "fourth": "Zr", "fourth_percent": 6, "nitrogen": 0}, "nominal_atomic_percent": {"Al": 4.17, "La": 23.11, "O": 62.12, "Si": 8.33, "Zr": 2.27}, "method": "The learned potential PET-MAD-S 1.6 cooled 6 melts of about 100 atoms (starting temperature 3400 to 4400 K) at 75 to 97 K/ps, with its pressure corrected to DFT's, to 45% of their starting temperature, and then to 300 K in a few ps. r²SCAN+rVV10 then relaxed each glass's atoms and volume at 0 K. Springs kept the hot anions from pairing. So fast a quench leaves more disorder than a real glass has, and the composition may really crystallise or unmix. VASP then calculated the cells in r²SCAN+rVV10 at one k-point, without spin. A cell counts as relaxed if no force is over 0.15 eV/Å. A learned potential proposes how the ions follow a strain or a field, and directions in which it slides are pinned. That can leave one cell's modulus a fifth too high. The moduli are Voigt's averages, an upper bound. Neighbours are counted within 1.32 times the cation's usual distance to its three nearest anions, and their means are over the cations. The mean bond length averages each kind of bond's median. The formation energy is from the elements' crystals and molecules, whose runs had their own cutoff and k-meshes, with no correction. The electrons' responses are plain r²SCAN's. The spectrum is of independent electrons on a finer mesh, with the empty bands raised by HSE06's shift. Tauc's line is fitted where α is 30,000 to 200,000 per cm, and no gap is given where it ends well below the cells' lowest transitions. The index is at 633 nm, from ε∞ in a finite field, with that spectrum's dispersion.", "check_against_measurements": {"summary": "Against measurements on dense films and bulk glasses of oxides and oxynitrides, this method's mean error, and its root-mean-square error in a change, were: density 1% low and 5% (45 cases); Young's modulus 18% low and 21% (29 cases); index 1% high and 3% (34 cases); dielectric constant κ 3% low and 37% (76 cases); Tauc gap 13% low and 23% (31 cases, and 1 with no value). Over amorphous materials of all sorts, they were 1% high and 2% for 50 bond lengths, and 1% high and 13% for 53 coordination numbers. No formation energy or thermal conductivity was compared.", "properties": {"density": {"bar": "met", "least_change_taken_as_resolved": "12%"}, "Young's modulus": {"bar": "missed, with an error in a change of 21% (23% among films), against a bar of 11% and 64% for predicting no change", "least_change_taken_as_resolved": "26%"}, "refractive index": {"bar": "missed, with an error in a change of 4.1% among films, against a bar of 3.5% and 19% for predicting no change", "least_change_taken_as_resolved": "7%"}, "dielectric constant κ": {"bar": "missed, with an error in a change of 37% (45% among films), against a bar of 15% and 90% for predicting no change", "least_change_taken_as_resolved": "57%"}, "Tauc gap": {"bar": "missed, with an error in a change of 23%, against a bar of 9% and 39% for predicting no change", "least_change_taken_as_resolved": "26%"}, "mean bond length": {"bar": "missed, with an error in a change of 2.7% among films, against a bar of 2% and 22% for predicting no change", "least_change_taken_as_resolved": "4%"}, "mean coordination number": {"bar": "missed, with an error in a change of 13% (15% among films), against a bar of 10% and 69% for predicting no change", "least_change_taken_as_resolved": "17%"}}}, "known_limit": "In the comparison with measurements, five of nine films with much La or Zr had a calculated κ of 1.6 to 1.8 times the measured one, though two of LaLuO₃ had a third too little. So a rise in κ that comes from adding either may not be real.", "density_g_per_cm3": {"mean": 5.32, "standard_error": 0.029, "cells": 6}, "youngs_modulus_gpa": {"mean": 84.769, "standard_error": 2.673, "cells": 6}, "refractive_index": {"mean": 1.931, "standard_error": 0.007, "cells": 4}, "static_dielectric_constant": {"mean": 18.496, "standard_error": 0.55, "cells": 4}, "tauc_gap_ev": {"mean": 5.556, "standard_error": 0.06, "cells": 4}, "mean_coordination": {"mean": 6.048, "standard_error": 0.04, "cells": 6}, "mean_bond_length_angstrom": {"mean": 2.3, "standard_error": 0.007, "cells": 6}, "formation_energy_ev_per_atom": {"mean": -3.563, "standard_error": 0.006, "cells": 6}, "reuss_lower_bound_on_youngs_modulus_gpa": 74.109, "neighbours": {"Al": {"O": {"number": 4.12, "median_distance_angstrom": 1.765}}, "La": {"O": {"number": 7.129, "median_distance_angstrom": 2.506}}, "O": {"Al": {"number": 0.275, "median_distance_angstrom": 1.765}, "La": {"number": 2.65, "median_distance_angstrom": 2.506}, "Si": {"number": 0.535, "median_distance_angstrom": 1.634}, "Zr": {"number": 0.227, "median_distance_angstrom": 2.12}}, "Si": {"O": {"number": 4.0, "median_distance_angstrom": 1.634}}, "Zr": {"O": {"number": 6.071, "median_distance_angstrom": 2.12}}}, "spectrum": {"note": "Near and below the gap it includes the defect states that so fast a quench leaves.", "photon_energy_ev": [4.6, 5.1, 5.6, 6.1, 6.6, 7.1, 7.6, 8.1, 8.6], "epsilon_2": [0.0, 0.0, 0.065, 0.413, 1.439, 2.871, 3.478, 3.532, 3.632]}, "notes_on_the_results": {"remarks": ["HSE06's highest filled and lowest empty levels at Γ, which may be a defect's, lie 5.08, 5.37, 5.13, 5.20 eV apart in the cells. It puts the six levels on each side of the gap 1.15 eV further apart, on average, than r²SCAN does.", "Tauc's line is fitted to the cells' mean r²SCAN spectrum of independent electrons, raised by that much, where α is 30,000 to 200,000 cm⁻¹. α first reaches 10,000 cm⁻¹ at 5.65 eV and 100,000 cm⁻¹ at 6.35 eV.", "The cells' own indices are 1.937, 1.912, 1.944, 1.930, and those cells' mean density is 5.310 g/cm³."]}, "run_times": ["melt and quench on the learned potential PET-MAD-S 1.6 (with VASP's single points, to correct its pressure), 6 runs (98 to 103 atoms): 5,655 to 12,151 s each on 4 vCPUs (AMD EPYC).", "r²SCAN+rVV10 relaxation in VASP, 6 runs (98 to 103 atoms): 448 to 1,711 s each on 16 vCPUs (AMD EPYC, Intel Xeon).", "r²SCAN response to a field in VASP, 4 runs (98 to 103 atoms): 1,521 to 3,302 s each on 16 vCPUs (AMD EPYC, Intel Xeon).", "r²SCAN+rVV10 force constants in VASP, 4 runs (98 to 103 atoms): 869 to 1,767 s each on 16 vCPUs (AMD EPYC, Intel Xeon).", "r²SCAN+rVV10 elastic constants in VASP, 6 runs (98 to 103 atoms): 1,335 to 2,630 s each on 16 vCPUs (AMD EPYC, Intel Xeon).", "HSE06 levels in VASP, 4 runs (98 to 103 atoms): 323 to 370 s each on 16 vCPUs (AMD EPYC, Intel Xeon).", "r²SCAN optical spectrum in VASP, 4 runs (98 to 103 atoms): 771 to 1,833 s each on 16 vCPUs (AMD EPYC, Intel Xeon).", "r²SCAN response to a field in VASP (again, by damped steps, as the Born charges had missed their sum rule) (100 atoms): 3,959 s on 16 vCPUs (AMD EPYC)."]}